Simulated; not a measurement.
{"formula": "Ca5PuS6", "space_group": "C2/m", "property": "magnetic ground state among collinear orders", "method": {"name": "r²SCAN", "program": "dft", "known_error": "On compounds of Ce, Yb and the actinides in our tests, it told rightly whether a magnet has a net moment or is an antiferromagnet in 29 of 41, and gave moments to 30 of 43 that have no magnetic order."}, "notes": ["The moments are spins alone, and a site's is that within a sphere whose radius is about 0.4 of its atom's shortest bond.", "The values with spin–orbit coupling rest on a further run, with no atom moved and the spins started along c. All the others leave it out. A small change in an actinide's spin doesn't show that the coupling matters little.", "The polarisation is averaged over about 0.1 eV.", "A partly filled 5f shell has several states in r²SCAN, and a calculation can end in one that is up to 0.1 eV per atom above the lowest, with another gap and another ranking of the magnetic orders. In our tests, r²SCAN's volumes for metals with moments on plutonium ran from 6% too small to 10% too large.", "The moments on plutonium are the spins alone, without the orbital moment, which opposes the spin and is usually as large or larger. The real moments on plutonium, and their order, may be quite different, and in many such metals they vanish. With five 5f electrons plutonium's real moment is about 1 μB at most, and with six it is zero, so a larger spin here doesn't mean a larger real moment.", "r²SCAN can give a metal moments that are too large, or that the real one lacks, and can choose the wrong order."], "caution": "Some of these results are doubtful; see the notes after them.", "values": {"magnetic_order": "ferromagnetic", "kind_of_order_is_decided_in_this_method": false, "net_moment_μB_per_formula_unit": 5.8, "magnetisation_T": 0.24, "site_moments_μB": {"Pu": 5.11}, "spin_polarisation_at_fermi_level_percent": 75, "with_spin_orbit": {"sizes_of_spin_moments_μB": {"Pu": 4.91}, "net_spin_moment_μB_per_formula_unit": 5.58}, "without_it_on_the_same_k_points": {"sizes_of_spin_moments_μB": {"Pu": 5.12}, "net_spin_moment_μB_per_formula_unit": 5.73}, "list_of_orders": [{"order": "parallel spins", "energy_meV_per_magnetic_atom": 0}, {"order": "spins opposed in half of the Pu–Pu pairs at 6.99 Å", "energy_meV_per_magnetic_atom": 1.6}, {"order": "spins opposed in 3/8 of the Pu–Pu pairs at 6.99 Å", "energy_meV_per_magnetic_atom": 1.9}, {"order": "spins opposed in 1/4 of the Pu–Pu pairs at 6.99 Å", "energy_meV_per_magnetic_atom": 7.1}]}, "structure": {"cell": {"a": 6.984, "b": 12.119, "c": 6.995, "beta": 109.52}, "sites": [["Ca", "2a", 0, 0, 0], ["Ca", "4g", 0, 0.3332, 0], ["Ca", "4h", 0, 0.167, 0.5], ["Pu", "2d", 0, 0.5, 0.5], ["S", "4i", 0.2488, 0, 0.7509], ["S", "8j", 0.2509, 0.3327, 0.7509]], "relaxed_in": "r²SCAN", "starting_structure": "a calculated one from the Alexandria database"}, "ground_state": {"method": "r²SCAN", "program": "dft", "energy_above_hull_meV_per_atom": 43}, "notes_on_the_results": {"notes": ["By their coarse meshes of k-points, the list's energies can be several meV off.", "The magnetic order is undecided, since the lowest states are too close to rank with confidence. One of them has opposed spins and no net moment, and the values are for another.", "This is the lowest state found from seven collinear starts. The list's distances and energies, per Pu, are from rougher runs with fewer k-points, on the structure relaxed from parallel spins. With the full k-points, and relaxed only where that promised a gain, the best other state (spins opposed in 3/8 of the pairs at 6.99 Å) lies 0.8 meV per Pu higher. The list leaves out further states, from +12.4 up.", "It isn't a half-metal: the minority spin has a gap of 2.83 eV, but the Fermi level lies 0.26 eV above it. DFT can miss strong correlation in the 5f bands of plutonium, so the real states at the Fermi level may be quite different."]}}